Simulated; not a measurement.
{"formula": "Ag2CuMnO4", "space_group": "P2/m", "property": "magnetocrystalline anisotropy and orbital moments", "method": {"name": "r²SCAN with spin–orbit coupling, by second variation with a local stand-in for r²SCAN's exchange–correlation kernel in the spins' response", "program": "dft", "known_error": "On insulators with first-row d³ or high-spin d⁵ ions in our tests, it missed the measured anisotropy by up to 0.35 meV per magnetic atom."}, "notes": ["The finest k-mesh has 2,184 points, with 111 empty bands and a smearing of 0.1 eV.", "An element's sites are numbered as they come in the structure.", "The remaining notes are on the crystal's structure and ground state.", "In our tests on ten oxides and oxychlorides of divalent Cu, the gap in r²SCAN with a U missed measured ones by 0.4 eV on average, and was from 1.0 too narrow to 0.4 too wide.", "r²SCAN+U can choose the wrong magnetic order, or give one to a crystal that really has none.", "Where Cu is beyond divalent, the gap and the moments can be false: r²SCAN with a U gave both to LaCuO₃, whose films are paramagnetic metals (Wang et al., arXiv:2504.07369, 2025)."], "caution": "Some of these results are doubtful; see the notes after them.", "structure": {"cell": {"a": 5.126, "b": 2.988, "c": 6.476, "beta": 106.74}, "sites": [["Ag", "1a", 0, 0, 0], ["Ag", "1e", 0.5, 0.5, 0], ["Cu", "1f", 0, 0.5, 0.5], ["Mn", "1g", 0.5, 0, 0.5], ["O", "2m", 0.139, 0, 0.3284], ["O", "2n", 0.3942, 0.5, 0.6549]], "relaxed_in": "r²SCAN+U (U = 3 eV on Cu and 1.7 eV on Mn)", "starting_structure": "a calculated one from the Materials Project"}, "values": {"anisotropy_constant_MJ_per_m3": null}, "ground_state": {"method": "r²SCAN+U", "program": "dft", "energy_above_hull_meV_per_atom": 51, "magnetic_order": "antiferromagnetic"}, "notes_on_the_results": {"notes": ["None of the figures below is given as a value, since r²SCAN loses the gap that the crystal has in its ground state.", "Spin–orbit coupling is added to the collinear state by second variation. In r²SCAN the spin moments within atomic spheres are Cu ±0.69, Mn ±2.48, O1 ±0.13, O2 ±0.06 μB. This calculation leaves out the U, so its moments and gap differ from the ground state's. The magnetic atoms are taken to be those of Cu and Mn.", "The easiest direction comes out as [1 0 0.34]. Spins along b cost 0.203 meV per magnetic atom more, and along [−0.21 0 1], the hardest, 0.229. The barrier between the first two is K = 0.68 MJ/m³, to within about 0.01 from the k-points and their smearing.", "Orbital moments within atomic spheres, in second variation, with the spins along [1 0 0.34] and then along b, and positive where parallel to the atom's spin: Cu 0.017 and 0.066; Mn −0.013 and −0.013 μB.", "In the calculated order, spins are parallel out to 5.98 Å, and opposed in all of the Cu–Mn pairs at 6.42 Å and in all of the Cu–Cu pairs at 6.48 Å. The real crystal's pattern can be another.", "The remaining notes are on the crystal's structure and ground state.", "Started from a learned potential's guess instead, DFT relaxes the crystal into another form, with space group P2/m and 11.99 Å³ per atom, which is 47 meV per atom lower.", "The crystal lies 51 meV per atom above another structure of this formula, one from our own calculations in space group C2/m."]}, "run_times": {"this_property": ["r²SCAN single point with force-theorem magnetic anisotropy, 3 runs (16 atoms, spin-polarised): from 31 s (108 k-points) to 4.8 min (273 k-points, 2,184-point k-mesh for the non-self-consistent bands) on 16 vCPUs (AMD EPYC), summing to 6.4 min.", "pymatgen, Ewald sums of magnetic dipoles: 2 s on 4 vCPUs (AMD EPYC).", "Together these used 1.7 vCPU-hours."]}}